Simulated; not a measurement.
{"formula": "C2HO2Br3", "space_group": "C2/c", "property": "Bader charges", "method": {"name": "r²SCAN+rVV10, with Bader's analysis of the density", "program": "our DFT code", "known_error": "In our tests on over 100 crystals, our DFT code's and VASP's mean charges of an element differed by 0.01 e in the median, and by about 0.3 e at most, in perchlorates, where our DFT code's match a calculation with all the electrons."}, "notes": ["Sites are numbered by element in the order of the structure's list, and are given only where an element's atoms differ by 0.05 e or more.", "A Bader charge is not an oxidation state: in a salt it's usually smaller, and in an alloy it also counts how the atoms share the space.", "Our own script averages the atoms' charges, and gives any maximum of the density on a bond between two like atoms of a non-metal or metalloid to those atoms.", "The remaining notes are on the crystal's structure and ground state.", "In a crystal of molecules, the gap in r²SCAN+rVV10 was typically 35 to 45% narrower than by G₀W₀ in our tests."], "values": {"mean_charges_e": {"C": 0.88, "H": 0.66, "O": -1.23, "Br": 0.01}, "charges_of_unlike_sites_e": {"C1": 1.79, "C2": -0.03}, "mean_basin_volumes_Å3": {"C": 6.1, "H": 1.4, "O": 16.2, "Br": 34.3}}, "structure": {"cell": {"a": 11.149, "b": 5.73, "c": 19.329, "beta": 103.24}, "sites": [["C", "8f", 0.0603, 0.2393, 0.0653], ["C", "8f", 0.1059, 0.4194, 0.1243], ["H", "8f", 0.1122, -0.0053, 0.0138], ["O", "8f", 0.0498, 0.2116, 0.4596], ["O", "8f", 0.1488, 0.1214, 0.0483], ["Br", "8f", 0.0232, 0.359, 0.8713], ["Br", "8f", 0.1482, 0.2366, 0.2117], ["Br", "8f", 0.2505, 0.418, 0.6089]], "relaxed_in": "r²SCAN+rVV10", "starting_structure": "a measured one from the Crystallography Open Database"}, "ground_state": {"method": "r²SCAN+rVV10", "program": "our DFT code", "energy_above_hull_meV_per_atom": 170, "magnetic_order": "none"}, "run_times": {"this_property": ["Our DFT code, r²SCAN+rVV10 single point with Bader charges (32 atoms, 80 k-points): 30 s on 16 vCPUs (Intel Xeon)."]}}